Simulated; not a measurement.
{"material": "6 layers of WS₂, stacked as AbA CaC AbA CaC AbA BcB", "series": ["6 layers of WS₂: the stacking changes"], "method": "Plane-wave PAW DFT in VASP, with static nuclei and a dipole correction, for a free-standing stack. It's relaxed in r²SCAN+rVV10 at 380 eV and 12×12 k-points, and again in each of rev-vdW-DF2, optB86b-vdW and LDA, on that method's own lattice. The lattice is the lone layer's. HSE06-D3(BJ) gives single points on the r²SCAN+rVV10 structures, at 350 eV and 6×6 k-points. Levels are generalised Kohn–Sham ones, on the mesh and the lines of symmetry, or for HSE06 on its mesh and at the main method's edges and valleys. Spin–orbit coupling is left out unless it's named, and starts with spin were tried in r²SCAN+rVV10. Each layer's type of structure is assumed, and it may never have been made in that form. The stacking is chosen, and keeps its threefold symmetry. It needn't be the lowest. The FFT grids are set by hand, so that compared runs share them, and VASP warns wherever one is under its accurate size.", "definitions": "A stacking's letters are its planes' sites from the bottom, with capitals for the anions and a space between layers. Two layers are parallel if the sites run the same way from the first plane of each to its second. The binding energy is against the layers alone on the same lattice, per area of one interface, and a spacing is between the facing planes of atoms. The potential's step is the electrostatic potential in the vacuum above less that below, and so is positive where the dipole points up. An electron's vacuum level is that much higher below than above. The polarisation is the dipole per area, which is ε₀ times the step. The moved electrons are those that cross the middle of a gap as the layers are put together.", "known_errors": ["Against measurements, r²SCAN+rVV10's mean absolute error, as a share of their mean, is 16% for the steps of BN's and four dichalcogenides' parallel stacks of 2 to 6 layers (chiefly Wang et al., arXiv:2108.07659, and Cao et al., arXiv:2407.20303; 14 values, mostly too low; 18% in changes between like cases, with 13 of 16 the right way; mark met); 0.3% for hexagonal layers' lattice constants, against their bulk crystals' (11 values, mostly too high; 2.2% in changes between like cases, with 53 of 53 the right way; mark met); 1.6% for the distances between layers' middles, against their bulk crystals' (13 values, mostly too high; 3.4% in changes between like cases, with 67 of 67 the right way; mark met). The marks are our own, and were set beforehand.", "r²SCAN+rVV10's steps are 10% off measured ones in bilayers and 20% in thicker stacks, for BN and dichalcogenides. It puts MoS₂'s above those of WS₂, MoSe₂ and WSe₂, where the one study of all four puts it lowest.", "The LDA has no long-range dispersion. Its binding energies in an early sample of bilayers differ from r²SCAN+rVV10's by 34% (144 cases, mostly below, and 50% at worst).", "Band edges and gaps weren't checked against measurements. These methods' gaps, HSE06's included, are usually under a free layer's quasiparticle gap."], "layers": [{"layer": "WS₂", "structure": "trigonal prismatic (H)", "r²SCAN+rVV10": {"own_lattice_constant_A": 3.173, "strain_percent": 0.0, "size_of_its_own_step_V": 0.0}}], "each_layer_against_the_one_below": ["parallel", "parallel", "parallel", "parallel", "parallel"], "lattice_constant_A": {"r²SCAN+rVV10": 3.173, "rev-vdW-DF2": 3.17, "optB86b-vdW": 3.168, "LDA": 3.131}, "binding_energy_meV_per_A2": {"r²SCAN+rVV10": 22.39, "LDA": 12.09}, "spacings_from_the_bottom_A": {"r²SCAN+rVV10": [3.133, 3.121, 3.119, 3.121, 3.132], "rev-vdW-DF2": [3.052, 3.051, 3.051, 3.051, 3.051], "optB86b-vdW": [3.067, 3.065, 3.065, 3.065, 3.067], "LDA": [2.936, 2.942, 2.944, 2.942, 2.934]}, "potential's_step_mV": {"r²SCAN+rVV10": -54.9, "rev-vdW-DF2": -61.1, "optB86b-vdW": -57.7, "LDA": -79.1, "HSE06-D3(BJ)": -49.3}, "methods_agree_on_its_sign": "yes", "polarisation_pC_per_m": {"r²SCAN+rVV10": -0.486, "rev-vdW-DF2": -0.541, "optB86b-vdW": -0.511, "LDA": -0.7, "HSE06-D3(BJ)": -0.437}, "rise_of_the_mean_potential_at_the_atoms_from_each_layer_to_the_next_mV": {"r²SCAN+rVV10": [60.2, -53.9, 54.5, -55.1, -60.5], "rev-vdW-DF2": [68.4, -59.8, 59.9, -60.8, -68.8], "rev-vdW-DF2 with spin–orbit coupling": [67.9, -59.1, 59.2, -60.2, -68.5], "optB86b-vdW": [64.0, -56.4, 56.5, -57.4, -64.4], "LDA": [90.8, -77.1, 76.7, -78.0, -91.3], "HSE06": [53.9, -48.3, 48.8, -49.3, -54.3]}, "electrons_moved_up_across_each_gap_1e12_per_cm2": {"r²SCAN+rVV10": [-1.77, 1.73, -1.74, 1.71, 1.7]}, "gap_eV": {"r²SCAN+rVV10": 1.229, "rev-vdW-DF2": 1.055, "rev-vdW-DF2 with spin–orbit coupling": 0.926, "optB86b-vdW": 1.085, "LDA": 0.929, "HSE06": 1.673}, "valence_and_conduction_edges_against_the_vacuum_above_eV": {"r²SCAN+rVV10": [-5.38, -4.151], "rev-vdW-DF2": [-5.427, -4.372], "rev-vdW-DF2 with spin–orbit coupling": [-5.421, -4.495], "optB86b-vdW": [-5.391, -4.306], "LDA": [-5.369, -4.44], "HSE06": [-5.573, -3.9]}, "their_places": {"r²SCAN+rVV10": ["Γ, with 3%, 13%, 28%, 28%, 22% and 6% on the layers from the bottom", "0.53 of the way from Γ to K, with 6%, 22%, 25%, 30%, 14% and 3% on the layers from the bottom"], "rev-vdW-DF2 with spin–orbit coupling": ["Γ, with 2%, 12%, 26%, 28%, 24% and 7% on the layers from the bottom", "0.53 of the way from Γ to K, with 7%, 23%, 24%, 31%, 13% and 3% on the layers from the bottom"], "HSE06": ["Γ, with 3%, 14%, 28%, 29%, 21% and 6% on the layers from the bottom", "K, with 0%, 50%, 0%, 50%, 0% and 0% on the layers from the bottom"]}, "r²SCAN+rVV10_structure": {"cell_A": [[2.7482, -1.5867, 0.0], [2.7482, 1.5867, 0.0], [0.0, 0.0, 49.0]], "fractional_positions": {"S": "0.0000 0.0000 0.1489; 0.0000 0.0000 0.2128; 0.6667 0.6667 0.2767; 0.6667 0.6667 0.3406; 0.0000 0.0000 0.4043; 0.0000 0.0000 0.4682; 0.6667 0.6667 0.5318; 0.6667 0.6667 0.5957; 0.0000 0.0000 0.6594; 0.0000 0.0000 0.7233; 0.3333 0.3333 0.7872; 0.3333 0.3333 0.8510", "W": "0.3333 0.3333 0.1809; 0.0000 0.0000 0.3087; 0.3333 0.3333 0.4362; 0.0000 0.0000 0.5638; 0.3333 0.3333 0.6913; 0.6667 0.6667 0.8191"}}, "run_times": ["r²SCAN+rVV10 relaxation in VASP, 3 runs (3 atoms): 62 to 104 s each on 8 vCPUs (AMD EPYC).", "r²SCAN+rVV10 relaxation in VASP (18 atoms): 1,280 s on 16 vCPUs (AMD EPYC).", "r²SCAN+rVV10 single point and bands in VASP (18 atoms): 549 s on 32 vCPUs (AMD EPYC).", "rev-vdW-DF2 relaxation in VASP, 2 runs (3 atoms): 58 to 80 s each on 8 vCPUs (AMD EPYC).", "rev-vdW-DF2 relaxation in VASP (18 atoms): 246 s on 16 vCPUs (Intel Xeon).", "rev-vdW-DF2 single point and bands in VASP (18 atoms): 262 s on 32 vCPUs (AMD EPYC).", "rev-vdW-DF2 single point and bands with spin–orbit coupling in VASP (18 atoms): 1,250 s on 32 vCPUs (AMD EPYC).", "optB86b-vdW relaxation in VASP, 2 runs (3 atoms): 81 to 82 s each on 8 vCPUs (AMD EPYC).", "optB86b-vdW relaxation in VASP (18 atoms): 367 s on 16 vCPUs (AMD EPYC).", "optB86b-vdW single point and bands in VASP (18 atoms): 182 s on 32 vCPUs (AMD EPYC).", "LDA relaxation in VASP, 2 runs (3 atoms): 35 to 49 s each on 8 vCPUs (AMD EPYC).", "LDA relaxation in VASP (18 atoms): 604 s on 16 vCPUs (AMD EPYC).", "LDA single point and bands in VASP (18 atoms): 245 s on 32 vCPUs (AMD EPYC).", "r²SCAN+rVV10 single points with spin in VASP (18 atoms): 1,991 s on 16 vCPUs (Intel Xeon).", "r²SCAN+rVV10 single points of the layers, together and alone, in VASP (18 atoms): 647 s on 16 vCPUs (AMD EPYC).", "HSE06-D3(BJ) single point in VASP (18 atoms): 1,758 s on 32 vCPUs (Intel Xeon)."]}